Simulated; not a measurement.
{"film": "amorphous In–Ga–Zn oxide (In:Ga:Zn = 3:1:2)", "defect": "one added H", "method": "Plane-wave PAW DFT in VASP 6.6.1, with the potentials In_d, Ga_d_GW, Zn, O and H, at 450 eV, in a periodic amorphous cell of about 72 metal atoms, made self-consistent at the one k-point (¼, ¼, ¼). Each run begins with a rough one in PBEsol, which in a charged cell gives a BRMIX warning, as it starts from neutral atoms. Every run is a single point at a structure that r²SCAN relaxed in our DFT code, in a cell that a learned potential had quenched. A defect's structure is a minimum from a search about one site. It needn't be the lowest there, nor its charge the stable one. The cell has one defect for about 100 O, and a uniform background cancels any charge. Its O are matched to the perfect film's by the least movement, which also names any vacant site, and a distance from the defect is from the nearest of that site and its H. r²SCAN and LAK are meta-GGAs, and HSE06 is a screened hybrid. A quadrupole coupling, as NMR sees it, is C_Q = eQV_zz/h, where V_zz is the largest principal value in size of the electric field gradient at the nucleus, with the atoms at rest and no spin. η is that tensor's asymmetry, from 0 to 1, and near 1 the sign of C_Q means little. Q is 2.85783 for ²H, −25.58 for ¹⁷O, 772 for ¹¹⁵In, 107 for ⁷¹Ga and 122 for ⁶⁷Zn, in mb (Pyykkö, Mol. Phys. 116, 1328, 2018), the last good to 8%. The cores are frozen, so their polarisation is left out. The atoms described are any H, any hydroxyl's O, the nearest metal to any H on metal and, where electrons are trapped, the nearby metal or pair of metals whose spheres gain most s electrons in r²SCAN. Beside an H, those must also match the metals that hold the electrons in our DFT code. If that leaves no O or no metal, the most changed one is added, which is that within 4 Å whose 1s level the defect moves most, up or down. In, Ga and Zn count as bonded to O within 2.65, 2.35 and 2.5 Å, and to H within 2.45, 2.2 and 2.25, and H to O within 1.3.", "film's_making": "The film is modelled by 7 cubic, periodic and stoichiometric cells of 168 atoms, with no surface and no hydrogen of their own. A learned potential cooled each from a melt, at 10 K/ps from 1,900 to 700 K, at no pressure. 1 more of this film's cells was dropped for beginning to crystallise. r²SCAN relaxed the cells to zero pressure, though a cube keeps a shear stress of about 1 GPa, and aged them: it put a vacancy (neutral, and +2) or a proton at each O, or a hydride beside each metal atom, relaxed, undid that and relaxed again, and kept any form that was over 0.04 eV lower with no O–O or metal–metal bond. A wider search can still find lower ones. A sputtered or ALD film isn't made so, and its structure may differ.", "known_errors": "Against PySCF's r²SCAN with all electrons in 11 small molecules, the gradients at In, Ga and Zn were on average 10 to 12% too small with the usual potentials, and 2 to 4% with semicore ones, which free the next s and p shells. With either they were about 4% too small at O, and 3% too large at H. In four cells of amorphous InGaZnO₄, semicore potentials raised In's by 10%, Ga's by 9% and Zn's by 4%. No value here is corrected for that. In five defects' cells with the usual potentials, a cutoff of 600 eV or four k-points moved an element's in r²SCAN by under 1% on average. No larger cell was tried, and no second code has repeated a film.", "lab_check": "Against seven measured couplings of Zn, Ga and O in crystalline oxides and hydroxides, r²SCAN's median miss was 20%, which misses our bar of 15%, LAK's 20% and HSE06's 18%. r²SCAN's were 20 to 26% too small at three Ga, 43% at the one Zn, and up to 17% too large at three O. With semicore potentials, which we tried afterwards, its median miss was 18%. We found none at In or H, or in a film.", "series": "Quadrupole couplings: added H atoms in amorphous In–Ga–Zn oxide (In:Ga:Zn = 3:1:2)", "cell": {"name": "cell 7, site 147", "atoms_with_no_defect": "In36 Ga12 Zn24 O96", "side_Å": 12.89, "film's_density_g/cm³": 6.19}, "charge": "−1", "hydrogen_is": "a hydroxyl", "atoms_within_4_Å_of_the_defect_or_described_below,_by_their_numbers_in_this_cell,_xyz_in_Å": "H 168: 0.00 0.00 0.00; O 147: 0.90 -0.39 0.35; O 143: -1.32 0.42 -0.46; Ga 39: 0.79 -2.17 -0.34; Zn 66: -0.74 2.28 -0.54; In 6: 0.28 -0.79 2.50; O 83: 0.46 -1.63 -2.11; O 151: 1.25 2.35 -0.57; O 164: -0.28 -2.51 1.17; In 2: -1.75 -0.70 -2.08; Zn 53: -2.65 0.10 0.94; O 89: -1.43 0.49 2.38; In 23: 2.68 0.97 0.27; O 136: 1.07 1.17 2.92; Zn 67: 2.09 -0.57 -2.69; O 101: -1.33 3.02 1.14; Ga 44: -0.44 2.22 2.71; O 111: 3.38 -0.77 -1.23; Zn 59: 0.95 2.54 -2.58; O 74: -2.58 -2.53 -1.22; O 159: -0.94 2.90 -2.40; O 82: -3.33 -1.67 1.44; In 26: 3.47 -0.84 2.23", "about_this_form": ["In r²SCAN this form's highest filled level lies over the conduction edge or within 0.3 eV of it, so in a larger cell the band may take its electrons.", "Its H is bonded as at charge +1, and metals nearby trap the two further electrons. Except in Ga-rich films with no In, such forms nearly always lie over their site's form at +1 in HSE06, even with the Fermi level at the conduction edge."], "nuclei": [{"nucleus": "²H of atom 168", "is": "a hydroxyl's H", "neighbours_(and_how_many_O_each_metal_has)": "nearest O at 1.041 and 1.46 Å; its O has Ga at 1.92 Å (4 O), In at 2.24 Å (5 O), In at 2.27 Å (6 O)", "C_Q_MHz": {"r²SCAN": 0.117, "LAK": 0.111, "HSE06": 0.116}, "η": {"r²SCAN": 0.09, "LAK": 0.1, "HSE06": 0.09}}, {"nucleus": "¹⁷O of atom 147", "is": "a hydroxyl's O", "neighbours_(and_how_many_O_each_metal_has)": "Ga at 1.92 Å (4 O), In at 2.24 Å (5 O), In at 2.27 Å (6 O); H at 1.041 Å", "from_the_defect_Å": 1.04, "in_the_perfect_film": "Ga at 1.95 Å (4 O), In at 2.08 Å (5 O), In at 2.19 Å (5 O), In at 2.27 Å (6 O)", "moved_from_there_Å": 1.04, "in_the_perfect_film_in_r²SCAN": {"C_Q_MHz": 3.29, "η": 0.88}, "C_Q_MHz": {"r²SCAN": -3.0, "LAK": -3.32, "HSE06": -2.92}, "η": {"r²SCAN": 0.83, "LAK": 0.72, "HSE06": 0.83}}, {"nucleus": "¹¹⁵In of atom 26", "is": "a metal with a share of the trapped electrons", "neighbours": "O at 2.15, 2.17, 2.23 and 2.23 Å; nearest metal In at 2.78 Å", "from_the_defect_Å": 4.21, "in_the_perfect_film": "O at 2.08, 2.08, 2.09, 2.19 and 2.22 Å; nearest metal In at 3.11 Å", "moved_from_there_Å": 0.38, "s_electrons_gained_in_r²SCAN": 0.14, "in_the_perfect_film_in_r²SCAN": {"C_Q_MHz": 117, "η": 0.66}, "C_Q_MHz": {"r²SCAN": -225, "LAK": -244, "HSE06": -249}, "η": {"r²SCAN": 0.61, "LAK": 0.57, "HSE06": 0.58}}, {"nucleus": "¹¹⁵In of atom 23", "is": "a metal with a share of the trapped electrons", "neighbours": "O at 2.15, 2.21, 2.24, 2.28 and 2.40 Å; nearest metal In at 2.78 Å", "from_the_defect_Å": 2.86, "in_the_perfect_film": "O at 2.07, 2.08, 2.13, 2.18 and 2.28 Å; nearest metal In at 3.04 Å", "moved_from_there_Å": 0.26, "s_electrons_gained_in_r²SCAN": 0.07, "in_the_perfect_film_in_r²SCAN": {"C_Q_MHz": -215, "η": 0.56}, "C_Q_MHz": {"r²SCAN": -244, "LAK": -260, "HSE06": -269}, "η": {"r²SCAN": 0.89, "LAK": 0.82, "HSE06": 0.84}}], "other_atoms_within_4_Å": {"columns": "the atom (and its neighbours), its distance from the defect in Å, C_Q in MHz in the perfect film in r²SCAN, the same here in r²SCAN, LAK and HSE06, and η here in r²SCAN", "rows": ["O 143 (InZn2) 1.46 3.71 2.82 2.55 3.02 0.78", "Ga 39 (4 O) 2.34 22.5 35.3 35.3 36.2 0.30", "Zn 66 (4 O) 2.46 16.3 14.5 14.7 14.7 0.85", "In 6 (6 O) 2.63 -122 -146 -145 -155 0.69", "O 83 (InGaZn2) 2.70 2.67 -2.69 -2.66 -2.70 0.66", "O 151 (In2Zn2) 2.72 2.19 -2.22 -2.07 -2.35 0.73", "O 164 (In3Ga, was In2Ga) 2.79 3.57 -3.01 -2.94 -3.06 0.54", "In 2 (6 O) 2.81 -430 -362 -362 -382 0.90", "Zn 53 (4 O) 2.82 9.2 12.1 12.2 12.2 0.36", "O 89 (In2GaZn) 2.82 -1.04 -1.16 -1.15 -1.16 0.40", "O 136 (InGaZn) 3.32 4.52 4.02 3.76 4.27 0.37", "Zn 67 (4 O) 3.46 -14.4 12.4 12.7 12.7 0.71", "O 101 (GaZn3) 3.49 -3.15 -3.11 -3.10 -3.19 0.45", "Ga 44 (5 O) 3.53 -11.1 -9.7 -9.8 -10.4 0.94", "O 111 (In2Zn2) 3.68 -1.52 2.13 2.08 2.38 0.46", "Zn 59 (4 O) 3.74 22.5 22.3 22.6 -23.4 0.99", "O 74 (In3Zn) 3.81 -1.94 -2.08 -1.90 -2.27 0.81", "O 159 (GaZn2) 3.87 4.05 4.12 3.86 4.24 0.65", "O 82 (InGaZn, was InGaZn2) 4.00 3.15 4.76 4.54 4.92 0.34"]}, "run_times": ["r²SCAN ground state, with core levels and field gradients, in VASP, 2 runs (168 to 169 atoms): 721 to 807 s each on 16 vCPUs (AMD EPYC).", "LAK ground state, with core levels and field gradients, in VASP (169 atoms): 1,080 s on 16 vCPUs (AMD EPYC).", "HSE06 ground state, with core levels and field gradients, in VASP (169 atoms): 2,390 s on 16 vCPUs (AMD EPYC)."]}